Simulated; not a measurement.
{"formula": "Ca3Fe2Si3O12", "space_group": "Ia-3d", "property": "the elastic constants, and the bulk, shear and Young's moduli", "method": {"name": "small strains, starting from the crystal as relaxed in PBEsol", "program": "our DFT code", "run_in": "PBEsol", "as_run": ["Our DFT code strained the relaxed crystal, in PBEsol."], "in_general": "The cell is strained slightly along each independent direction, its atoms are relaxed, and the elastic constants are read from the stresses, in the ground state's own method and magnetic order. The moduli are Hill's means for a dense polycrystal at 0 K. They say how a perfect crystal gives at first, and nothing of when it yields or breaks. Our DFT code, VASP or ABINIT gives the forces and stresses, and our own scripts fit the constants to them. Outside our DFT code they also relax the atoms, and they correct VASP's stress for its cutoff."}, "notes": ["Our DFT code strained the relaxed crystal, in PBEsol."], "structure": {"cell": {"a": 12.043}, "sites": [["Ca", "24c", 0.125, 0, 0.25], ["Fe", "16a", 0, 0, 0], ["Si", "24d", 0.375, 0, 0.25], ["O", "96h", 0.0389, 0.0499, 0.6555]], "relaxed_in": "PBEsol", "starting_structure": "a measured one from the Crystallography Open Database"}, "values": {"bulk_modulus_in_GPa": 147, "shear_modulus_in_GPa": 79, "Young's_modulus_in_GPa": 202}, "notes_on_the_results": {"notes": ["Elastic constants in GPa (atoms relaxed under strains of about 1%): C₁₁ = 262, C₁₂ = 89.0, C₄₄ = 75.1.", "A polycrystal, by Hill's mean: bulk modulus 147 GPa, shear modulus 79.4 GPa, Young's modulus 202 GPa, Poisson's ratio 0.27."]}, "run_times": {"this_calculation": ["Our DFT code, PBEsol relaxation in a fixed cell for the elastic constants, 3 runs (160 atoms, 32 k-points, spin-polarised, 5 steps): 6.4 to 8.5 min each on 16 vCPUs, summing to 23 min."]}}